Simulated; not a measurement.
{"formula": "MgIn2Sn3", "space_group": "Cmmm", "property": "relaxed structure and formation energy", "method": {"name": "r²SCAN", "program": "dft", "known_error": "On alloys and other crystals with few anions or none in our tests, it missed measured formation enthalpies by 0.05 eV per atom and volumes by 1.5% on average. Its competing phases and elements may have used any of our builds. Put on one zero, their energies agreed within 0.13 meV per atom in nine of ten, but about one magnetic run in fifty ended in another state."}, "notes": ["The values with spin–orbit coupling rest on a further run, with no atom moved. All the others leave it out.", "The hull is built from a list of measured and predicted phases of these elements, in the same method. Most of those were relaxed by a learned potential and then loosely by DFT, which in a few left the potential's cell as it was.", "The states at the Fermi level are averaged over about 0.1 eV.", "A label such as Sn1 counts that element's sites, in the structure's order.", "The formation energy is relative to hcp Mg, tetragonal In and grey Sn.", "r²SCAN puts grey tin, the reference for Sn, about 0.1 eV per atom too far below white tin, the metal (against the real difference in Mehl et al., arXiv:2010.07168). So a metal's formation energy can be about 0.1 eV too high for each Sn atom, as our fit to measured intermetallics also finds, with a wide scatter. That changes its energy above the hull only where elemental Sn is a competing phase."], "caution": "Some of these results are doubtful; see the notes after them.", "values": {"formation_energy_eV_per_atom": 0.057, "energy_above_hull_meV_per_atom": 122, "cohesive_energy_eV_per_atom": 2.66, "band_gap_eV": 0.0, "states_at_fermi_level_per_eV_per_atom": 0.44, "unenhanced_sommerfeld_coefficient_mJ_per_K2_per_mol_of_atoms": 1.04, "density_g_per_cm3": 6.36, "volume_Å3_per_atom": 26.57, "magnetic_order": "none", "formation_energy_with_spin_orbit_eV_per_atom": 0.058, "band_gap_with_spin_orbit_eV": 0.0, "states_at_fermi_level_with_spin_orbit_per_eV_per_atom": 0.44, "dimensions_of_bonding": 3, "is_polar": false, "nearest_neighbours_Å": {"Mg–Sn": 3.04, "In–Sn": 3.12}, "neighbours": {"Mg": "8 Sn (4 at 3.04 and 4 at 3.21 Å) [distorted cube]", "In": "4 Sn at 3.12 Å and 2 In at 3.25 Å", "Sn1": "4 Mg at 3.04 Å and 4 Sn at 3.19 Å", "Sn2": "4 In at 3.12 Å, 2 Sn at 3.19 Å and 2 Mg at 3.21 Å"}, "shortest_distances_of_other_pairs_Å": {"Mg–In": 3.76}, "lowest_mixture_of_other_formulas": [{"formula": "Sn", "share_of_atoms": 0.417}, {"formula": "In", "share_of_atoms": 0.333}, {"formula": "Mg2Sn", "space_group": "Fm-3m", "share_of_atoms": 0.25, "formation_energy_eV_per_atom": -0.26, "structure_is_from": "the Materials Project"}], "energy_above_that_mixture_meV_per_atom": 122}, "structure": {"cell": {"a": 4.271, "b": 17.29, "c": 4.317}, "sites": [["Mg", "2a", 0, 0, 0], ["In", "4i", 0, 0.3207, 0], ["Sn", "2c", 0.5, 0, 0.5], ["Sn", "4j", 0, 0.1374, 0.5]], "relaxed_in": "r²SCAN", "before_relaxation": {"source": "a calculated one from the Alexandria database", "space_group": "Cmmm", "cell": {"a": 4.456, "b": 14.633, "c": 4.846}, "sites": [["Mg", "2a", 0, 0, 0], ["In", "4i", 0, 0.3368, 0], ["Sn", "2c", 0.5, 0, 0.5], ["Sn", "4j", 0, 0.1632, 0.5]]}}, "notes_on_the_results": {"notes": ["DFT reaches this structure both by itself and after a learned potential has taken the relaxation's first steps. No distortion of lower symmetry was looked for, except any that an order of spins or orbitals brings, so the crystal may be unstable against one.", "The crystal's relaxation moved far from the starting structure.", "Another structure of this formula, one from Alexandria in space group Cmmm too but with its atoms arranged differently, lies 9 meV per atom above the crystal.", "No moments survive from a start with parallel spins."]}, "run_times": {"relaxation_and_ground_state": ["The learned potential PET-MAD, first guess at the structure, which DFT may not use (6 atoms): 9 s on 4 vCPUs (Intel Xeon).", "r²SCAN single point, 4 runs (6 atoms): from 8 s (224 k-points, light settings) to 12 s (224 k-points, spin-polarised, light settings) on 4 vCPUs (AMD EPYC), summing to 43 s.", "r²SCAN relaxation, 4 runs (6 atoms): from 10 s (120 k-points, 4 steps) to 41 s (240 k-points, 12 steps) on 4 vCPUs (AMD EPYC), summing to 97 s.", "r²SCAN relaxation, 2 runs (6 atoms): 15 s (280 k-points, 9 steps) and 40 s (576 k-points, 14 steps) on 16 vCPUs (AMD EPYC).", "r²SCAN single point with band energies (6 atoms, 270 k-points, bands at 236 k-points): 11 s on 16 vCPUs (AMD EPYC).", "r²SCAN single point with density of states (6 atoms, 189 k-points, 1,512-point k-mesh for the density of states): 6 s on 16 vCPUs (AMD EPYC).", "r²SCAN+SOC single point with density of states (6 atoms, 189 k-points, 1,512-point k-mesh for the density of states): 18 s on 16 vCPUs (AMD EPYC).", "Together these used 34 vCPU-minutes."]}}